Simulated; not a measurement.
{"material": "amorphous SiO₂/largely crystalline HfO₂ with an oxide layer of 75% Al and 25% W", "family": "dipole layers between amorphous silica and largely crystalline hafnia", "design": {"dopant": "W", "codopant": "Al", "share": 75}, "added_cations_1e14_per_cm2": {"Al": 5.44, "W": 1.81}, "method": "Learned potentials made this structure. NEP89 quenched the two films, and PET-MAD relaxed them, and then, with every mass set to 25 u, melted the middle of the stack at 5000 K, held it at 3200 K for 4.5 ps, cooled it to 1400 K in 9 ps and then to 100 K, and relaxed it. r²SCAN at 500 eV (PAW, Γ point, dipole correction) then relaxed it for up to 12 steps, towards 0.12 eV/Å. Atoms tagged 0 stayed where the potentials put them, and those tagged 2 moved as one body. The undoped stacks' and crystalline oxides' values were calculated beforehand in the DFT code, with the same PAW files. A threshold shift is the vacuum step of a blank, which is the same stack with a layer of HfO₂, less this stack's.", "check_against_measurements": "This method missed its check: for six elements, differences between mean shifts were 0.32 V off, where 0.25 was allowed and predicting no change gives 0.44. That supports a large change's direction, and not its size. The other quantities are unchecked. Measured with Al alone, in other stacks: +40 mV for each 10¹⁴/cm² (Suarez-Segovia et al., IEEE Electron Device Letters), and +0.12 V for 0.56 nm of its oxide (Zheng et al., IEEE Transactions on Electron Devices, 2022). No measured shift was compared for W.", "limits": "There is no silicon channel, gate metal or fixed charge, and the layer was put at the interface by hand. The potentials have no explicit long-range electrostatics. PET-MAD's energies favour large dipoles more than r²SCAN's do, so it probably exaggerates differences between layers. The slab's free faces can set its gap. The melt's height is fixed by an assumed volume for each oxide, which the added thickness mostly repeats.", "note": "This is one small glass. Its step scatters from glass to glass by 0.6 to 1.2 V, depending on the layer, so only the mean of many is a prediction. A state's shares are as the DFT code divides it among the atoms, and another division would give other shares.", "zero_of_the_shifts": "The blank only adds HfO₂ to HfO₂, which should shift nothing, yet its vacuum step lies 0.26 ± 0.05 V from that of the stack with no layer, for an unknown cause. So the zero of these shifts is unsure by about that much, and those from the blank were mostly more negative than the measured ones.", "threshold_shift_of_all_cells_V": {"mean": 0.065, "standard_error": 0.077, "cells": 125, "mean_from_the_stack_with_no_layer": 0.329}, "r2SCAN": {"vacuum_step_hafnia_less_silica_eV": -2.047, "slab_gap_eV": 3.119, "highest_filled_state_shares": {"O": 0.96, "Si": 0.03, "Hf": 0.0, "Al": 0.01, "W": 0.0}, "lowest_empty_state_shares": {"O": 0.38, "Si": 0.01, "Hf": 0.05, "Al": 0.01, "W": 0.55}, "threshold_shift_V": 0.664, "largest_force_left_eV_per_angstrom": 0.069, "dopants": {"Al": {"effective_coordination_number": 4.11, "oxygen_bond_angstrom": 1.787, "share_of_its_oxygens_on_Si": 0.2, "share_of_its_oxygens_on_Hf": 0.55}, "W": {"effective_coordination_number": 4.51, "oxygen_bond_angstrom": 1.834, "share_of_its_oxygens_on_Si": 0.11, "share_of_its_oxygens_on_Hf": 0.44}}, "Si_O_Si_bridges": 45, "oxygens_on_one_Si": 6, "O_O_bonds": 0}, "structure_from_the_learned_potentials": {"cell_angstrom": [10.5, 10.5, 29.0], "elements": "O O O O O O O O Si O Si O O O Si O Si O O Si O Si O O Si Si Si O O O Si O O O Si O Si O O O Si O O O O O O O O Si Si Si Si O Si O O O O Si O O Si O Si O Si O O O Si Si Hf O O Hf Hf O O O O Hf O O O O O Hf O Hf O O O O Hf O O Hf O Hf O Hf O O O O O O Hf O O O O Hf Hf Hf O Hf O O Hf O O O Hf O Hf O O O Hf Hf O O Hf O Hf O O O Hf O Hf O O O O O Al Al O W Al O O W Al O Al O O O O Al O O O", "tags": "00101010110110110010100000011110010101010110100010100010111100111010101121212222121221211112112121121212221122221211212211212212212211211112121111111111111111111111111", "positions_angstrom": [[5.346, 7.885, 5.536], [6.791, 5.822, 5.937], [7.087, 9.941, 10.552], [0.037, 2.566, 6.752], [5.418, 8.523, 12.098], [3.437, 4.273, 8.171], [6.125, 5.904, 12.133], [1.665, 0.792, 5.784], [3.904, 8.713, 11.466], [7.742, 1.788, 10.464], [1.586, 2.216, 6.546], [7.095, 4.85, 9.783], [0.907, 9.049, 10.927], [2.336, 8.826, 7.283], [7.963, 0.425, 9.593], [1.774, 3.472, 9.992], [7.77, 0.373, 6.385], [4.191, 5.452, 5.913], [7.953, 1.315, 13.231], [1.474, 7.513, 7.759], [5.52, 1.598, 12.022], [8.383, 5.905, 6.206], [7.542, 0.557, 7.981], [5.347, 9.317, 7.733], [9.937, 8.491, 5.996], [5.214, 8.133, 8.847], [2.143, 9.734, 5.922], [8.963, 5.448, 12.789], [3.042, 9.462, 15.33], [4.097, 8.796, 9.846], [0.036, 10.388, 11.123], [5.153, 6.782, 7.932], [8.458, 3.424, 8.072], [2.904, 2.536, 12.158], [2.932, 2.97, 8.986], [3.457, 9.815, 12.562], [5.375, 6.476, 6.335], [7.897, 7.911, 12.21], [8.534, 5.994, 7.832], [2.886, 7.457, 11.604], [9.028, 3.075, 6.574], [0.421, 3.772, 12.15], [9.629, 4.89, 10.115], [8.937, 9.77, 6.086], [0.55, 6.426, 11.619], [9.098, 7.178, 5.46], [3.725, 9.862, 5.481], [1.899, 6.135, 6.979], [9.511, 10.466, 9.841], [8.52, 4.809, 8.942], [6.805, 8.477, 11.202], [2.922, 4.879, 6.74], [5.168, 9.394, 6.104], [10.449, 7.977, 7.451], [9.112, 0.334, 13.886], [0.84, 8.941, 5.217], [6.448, 7.697, 9.814], [0.854, 1.28, 11.146], [9.9, 10.273, 12.609], [1.453, 2.754, 11.415], [6.382, 10.398, 5.671], [2.355, 1.893, 7.933], [1.443, 7.515, 10.871], [3.986, 2.046, 9.817], [7.132, 1.98, 11.976], [8.192, 1.866, 5.877], [4.325, 2.495, 11.35], [2.261, 3.598, 5.949], [1.631, 7.16, 9.307], [8.988, 4.465, 5.722], [10.082, 5.128, 11.687], [6.337, 4.624, 11.199], [3.855, 2.491, 23.357], [4.402, 0.697, 16.934], [2.566, 4.244, 23.727], [2.68, 7.544, 16.066], [1.189, 4.242, 22.258], [0.067, 9.493, 21.961], [7.847, 5.986, 21.767], [7.841, 9.488, 21.766], [0.938, 2.512, 18.045], [3.851, 9.491, 23.358], [6.585, 5.841, 18.014], [5.32, 5.992, 21.96], [5.006, 7.741, 23.779], [6.585, 4.222, 20.096], [2.593, 9.491, 21.775], [5.343, 4.183, 18.346], [0.755, 7.607, 15.846], [10.352, 4.21, 17.598], [4.234, 2.402, 19.298], [7.811, 7.74, 23.719], [6.788, 0.667, 20.158], [6.559, 6.114, 14.654], [1.188, 7.744, 22.259], [9.063, 4.236, 19.264], [2.56, 0.741, 23.729], [2.267, 9.473, 19.365], [1.389, 7.844, 20.192], [3.857, 5.991, 23.355], [9.046, 7.566, 19.074], [6.44, 4.242, 22.252], [1.479, 0.739, 20.122], [10.252, 7.744, 23.783], [5.007, 4.241, 23.78], [2.563, 7.744, 23.731], [1.602, 10.471, 17.474], [1.454, 4.274, 20.094], [9.1, 9.491, 23.35], [2.597, 5.995, 21.774], [0.069, 2.493, 21.961], [5.316, 9.493, 21.962], [3.906, 5.273, 19.084], [9.102, 2.492, 23.351], [5.252, 0.707, 18.647], [10.211, 0.841, 17.194], [5.003, 0.742, 23.782], [2.288, 2.503, 19.631], [7.81, 0.744, 23.715], [10.25, 0.742, 23.779], [9.772, 7.427, 17.107], [5.711, 9.276, 15.089], [7.813, 4.244, 23.728], [6.79, 7.799, 20.147], [6.433, 0.743, 22.25], [7.844, 2.5, 21.767], [8.002, 9.413, 19.48], [0.072, 5.994, 21.966], [10.254, 4.24, 23.781], [9.268, 9.507, 17.322], [1.186, 0.742, 22.257], [9.101, 5.99, 23.353], [9.081, 2.654, 16.994], [8.352, 9.528, 14.579], [6.436, 7.743, 22.249], [3.886, 3.411, 17.037], [2.197, 6.135, 19.466], [2.76, 7.82, 18.058], [3.93, 7.399, 14.246], [2.595, 2.489, 21.776], [7.748, 6.061, 19.654], [5.317, 2.493, 21.962], [8.08, 2.456, 19.693], [9.018, 5.544, 16.633], [9.149, 0.831, 19.122], [7.272, 0.852, 16.04], [3.953, 4.258, 14.133], [1.3, 4.344, 15.952], [7.377, 2.521, 16.577], [4.747, 5.868, 14.474], [10.003, 0.854, 15.152], [7.198, 9.487, 16.021], [7.245, 5.726, 16.295], [4.851, 4.002, 11.074], [3.694, 5.757, 16.041], [2.95, 3.729, 15.577], [7.528, 6.393, 13.051], [4.095, 9.928, 19.524], [4.209, 9.118, 14.004], [6.694, 9.674, 17.945], [6.663, 2.364, 18.226], [2.538, 1.96, 15.324], [0.647, 6.013, 18.12], [2.858, 0.44, 16.236], [7.737, 7.693, 16.378], [7.189, 3.575, 12.135], [6.556, 4.025, 16.314]]}, "structure_after_r2SCAN": {"cell_angstrom": [10.5, 10.5, 29.0], "elements": "O O O O O O O O Si O Si O O O Si O Si O O Si O Si O O Si Si Si O O O Si O O O Si O Si O O O Si O O O O O O O O Si Si Si Si O Si O O O O Si O O Si O Si O Si O O O Si Si Hf O O Hf Hf O O O O Hf O O O O O Hf O Hf O O O O Hf O O Hf O Hf O Hf O O O O O O Hf O O O O Hf Hf Hf O Hf O O Hf O O O Hf O Hf O O O Hf Hf O O Hf O Hf O O O Hf O Hf O O O O O Al Al O W Al O O W Al O Al O O O O Al O O O", "tags": "00101010110110110010100000011110010101010110100010100010111100111010101121212222121221211112112121121212221122221211212211212212212211211112121111111111111111111111111", "positions_angstrom": [[5.346, 7.885, 5.536], [6.791, 5.822, 5.937], [7.091, 10.122, 10.532], [0.037, 2.566, 6.752], [5.398, 8.744, 12.019], [3.437, 4.273, 8.171], [6.114, 6.087, 12.013], [1.665, 0.792, 5.784], [3.865, 8.852, 11.366], [7.698, 1.972, 10.35], [1.586, 2.216, 6.546], [7.079, 4.926, 9.728], [0.916, 9.146, 10.766], [2.336, 8.826, 7.283], [7.973, 0.57, 9.558], [1.804, 3.571, 9.974], [7.77, 0.373, 6.385], [4.191, 5.452, 5.913], [8.098, 1.549, 13.03], [1.474, 7.513, 7.759], [5.555, 1.753, 12.032], [8.383, 5.905, 6.206], [7.542, 0.557, 7.981], [5.347, 9.317, 7.733], [9.937, 8.491, 5.996], [5.214, 8.133, 8.847], [2.143, 9.734, 5.922], [8.946, 5.582, 12.724], [3.124, 9.932, 15.076], [4.048, 8.784, 9.767], [0.115, 10.521, 11.007], [5.153, 6.782, 7.932], [8.458, 3.424, 8.072], [2.925, 2.679, 12.165], [2.932, 2.97, 8.986], [3.438, 10.093, 12.298], [5.375, 6.476, 6.335], [7.919, 8.114, 12.128], [8.534, 5.994, 7.832], [2.85, 7.608, 11.613], [9.028, 3.075, 6.574], [0.444, 3.878, 12.147], [9.629, 4.912, 10.11], [8.937, 9.77, 6.086], [0.533, 6.535, 11.594], [9.098, 7.178, 5.46], [3.725, 9.862, 5.481], [1.899, 6.135, 6.979], [9.525, 10.65, 9.801], [8.52, 4.809, 8.942], [6.802, 8.664, 11.148], [2.922, 4.879, 6.74], [5.168, 9.394, 6.104], [10.449, 7.977, 7.451], [9.271, 0.637, 13.707], [0.84, 8.941, 5.217], [6.476, 7.82, 9.801], [0.948, 1.398, 11.042], [10.051, 10.424, 12.517], [1.485, 2.874, 11.397], [6.382, 10.398, 5.671], [2.355, 1.893, 7.933], [1.433, 7.606, 10.828], [3.989, 2.076, 9.839], [7.152, 2.171, 11.873], [8.192, 1.866, 5.877], [4.333, 2.601, 11.34], [2.261, 3.598, 5.949], [1.648, 7.15, 9.302], [8.988, 4.465, 5.722], [10.09, 5.219, 11.659], [6.3, 4.765, 11.128], [3.866, 3.082, 22.996], [4.46, 1.248, 16.581], [2.578, 4.835, 23.366], [2.721, 8.02, 15.788], [1.201, 4.834, 21.896], [0.079, 10.084, 21.6], [7.859, 6.577, 21.405], [7.853, 10.079, 21.405], [0.973, 3.065, 17.713], [3.863, 10.082, 22.997], [6.546, 6.392, 17.706], [5.332, 6.583, 21.598], [5.017, 8.332, 23.417], [6.584, 4.776, 19.748], [2.605, 10.082, 21.413], [5.336, 4.703, 17.991], [0.793, 8.145, 15.557], [10.372, 4.759, 17.276], [4.291, 2.918, 18.999], [7.823, 8.331, 23.358], [6.808, 1.243, 19.816], [6.563, 6.587, 14.44], [1.2, 8.335, 21.898], [9.059, 4.802, 18.922], [2.572, 1.332, 23.368], [2.308, 10.043, 19.045], [1.378, 8.427, 19.84], [3.869, 6.582, 22.994], [9.077, 8.081, 18.779], [6.452, 4.834, 21.891], [1.54, 1.338, 19.768], [10.264, 8.335, 23.421], [5.019, 4.833, 23.418], [2.575, 8.335, 23.369], [1.663, 11.005, 17.182], [1.438, 4.846, 19.743], [9.112, 10.082, 22.989], [2.609, 6.586, 21.412], [0.081, 3.084, 21.6], [5.328, 10.084, 21.601], [3.884, 5.746, 18.777], [9.114, 3.083, 22.99], [5.283, 1.242, 18.307], [10.27, 1.39, 16.942], [5.015, 1.334, 23.42], [2.343, 3.104, 19.276], [7.822, 1.335, 23.354], [10.262, 1.333, 23.418], [9.805, 7.963, 16.802], [5.798, 9.799, 14.777], [7.825, 4.836, 23.367], [6.81, 8.375, 19.797], [6.445, 1.334, 21.888], [7.855, 3.091, 21.406], [8.061, 9.958, 19.154], [0.084, 6.585, 21.605], [10.266, 4.832, 23.42], [9.3, 10.039, 17.121], [1.198, 1.334, 21.896], [9.113, 6.581, 22.992], [9.119, 3.188, 16.662], [8.51, 9.878, 14.444], [6.448, 8.334, 21.888], [3.827, 3.881, 16.765], [2.219, 6.707, 19.134], [2.824, 8.337, 17.773], [3.996, 7.858, 14.06], [2.607, 3.08, 21.414], [7.744, 6.621, 19.307], [5.329, 3.084, 21.6], [8.083, 3.023, 19.344], [9.034, 6.082, 16.334], [9.188, 1.411, 18.833], [7.341, 1.354, 15.733], [3.956, 4.733, 13.854], [1.296, 4.878, 15.616], [7.416, 3.043, 16.236], [4.776, 6.307, 14.236], [10.139, 1.284, 14.917], [7.244, 9.994, 15.771], [7.26, 6.265, 16.046], [4.834, 4.109, 11.012], [3.724, 6.206, 15.799], [2.93, 4.205, 15.275], [7.549, 6.594, 12.898], [4.143, 10.444, 19.165], [4.295, 9.558, 13.755], [6.715, 10.206, 17.656], [6.687, 2.893, 17.871], [2.526, 2.441, 15.024], [0.672, 6.565, 17.79], [2.908, 0.937, 15.924], [7.726, 8.199, 16.176], [7.164, 3.757, 12.09], [6.574, 4.548, 16.025]]}, "run_times": ["melt and quench of 2 cells with the learned potential PET-MAD, 64 runs (167 atoms): 2,477 to 5,431 s each on 4 vCPUs (AMD EPYC, Intel Xeon).", "r²SCAN relaxation, 128 runs (167 atoms): 90 to 1,024 s each on 16 vCPUs (AMD EPYC, Intel Xeon).", "HSE06 single point, 4 runs (167 atoms): 403 to 511 s each on 16 vCPUs (AMD EPYC)."]}